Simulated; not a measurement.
{"material": "amorphous Lu₀.₇Ba₀.₃O₁.₃₅ on 4H-SiC", "family": "amorphous insulators on GaN and silicon carbide", "design": {"channel": "4H-SiC", "host": "Lu", "guest": "Ba", "share": 0.3, "nitrogen": 0}, "what": "one periodic stack of amorphous Lu₀.₇Ba₀.₃O₁.₃₅ and 4H-SiC(0001), with two interfaces", "formula": "Ba12Lu28C120H24O66Si120", "method": "Quenched from the melt with the learned potential PET-MAD, and partly relaxed in r²SCAN with the channel's inner planes held. The barriers use this stack's line-up, HSE06 edges for the channel, and dielectric-dependent PBE0 edges for the vibrating glass. The channel is two mirrored halves, whose backs are capped with hydrogen and face each other across a gap.", "check_against_measurements": {"summary": "Barriers for holes were compared with 18 photoemission values from three groups, mostly of simple oxides on GaN. A change of insulator within one group's values was 0.63 eV off, against 1.03 eV for predicting no change, but among the metal oxides alone it was hardly better than predicting no change. Barriers for electrons failed the same check (1.6 eV off, no better than no change), and oxynitrides, the interface's own dipole and the other properties are unchecked.", "properties": {"barrier for holes": {"bar": "missed, with an error in a change of 0.63 eV, where 0.5 was allowed and predicting no change gives 1.03", "least_change_taken_as_resolved": "0.65 eV"}}, "failed": {"barrier for electrons": "an error in a change of 1.63 eV, against a bar of 0.50 and 1.60 for predicting no change"}}, "known_limit": "Against 12 measured cases on GaN and SiC, ten of this method's conduction edges were within about 0.8 eV, as often high as low. MgO's was about 3 eV too low, and that of an oxide of Al and Ti 1.5 eV too high. So a change in the barrier for electrons between insulators was no better than predicting none.", "caveats": ["By our own rule, a cell is partly crystallised if its cations' strongest Bragg peak is over half a perfect crystal's. Glassy ones have 0.15 to 0.4 of it, and some lie between.", "The hybrid's gaps of these glasses can miss those of real films by about 2 eV either way. Silica's is 9.9 eV against a measured 8.9 (Afanas'ev and Stesmans, 2000), and MgO's barriers on GaN are 2.3 eV for holes and 0.1 for electrons, against a measured 1.2 and 2.8 (Supardan and colleagues, 2019)."], "quench_ps": 13.8, "partly_crystallised": false, "strongest_bragg_peak_of_the_cations": 0.231, "barriers_ev": {"electrons": 0.678, "holes": 1.484}, "r2scan_gap_at_one_k_point_ev": 1.722, "largest_force_left_ev_angstrom": 0.063, "structure_from_learned_potential": {"lattice_angstrom": [[9.228, 5.328, 0.0], [-9.228, 5.328, 0.0], [0.0, 0.0, 47.648]], "sites_fractional": [["Si", 0.0013, 0.5039, 0.5644], ["Si", 0.1666, 0.8389, 0.5748], ["Si", 0.0015, 0.0127, 0.575], ["Si", 0.1705, 0.3401, 0.5747], ["Si", 0.3322, 0.6691, 0.577], ["Si", 0.3371, 0.1708, 0.5752], ["Si", 0.5037, 0.5087, 0.5753], ["Si", 0.6683, 0.8385, 0.5757], ["Si", 0.5014, 0.0054, 0.5765], ["Si", 0.6671, 0.3378, 0.5766], ["Si", 0.8371, 0.6782, 0.5773], ["Si", 0.832, 0.1702, 0.5758], ["C", 0.1686, 0.6721, 0.5612], ["C", 0.3354, 0.0035, 0.5623], ["C", 0.1717, 0.1742, 0.5617], ["C", 0.3351, 0.5062, 0.562], ["C", 0.4988, 0.8368, 0.5631], ["C", 0.5029, 0.3391, 0.5623], ["C", 0.6706, 0.6727, 0.5623], ["C", 0.8326, 0.0058, 0.5616], ["C", 0.6668, 0.1713, 0.5626], ["C", 0.8337, 0.5061, 0.5628], ["C", 0.0013, 0.8415, 0.5625], ["C", 0.0005, 0.3347, 0.5616], ["Si", 0.1684, 0.6686, 0.5212], ["Si", 0.3339, 0.0009, 0.5225], ["Si", 0.1681, 0.1679, 0.5223], ["Si", 0.3343, 0.5013, 0.5225], ["Si", 0.4999, 0.8339, 0.523], ["Si", 0.5001, 0.3339, 0.5227], ["Si", 0.6676, 0.6682, 0.5227], ["Si", 0.8326, 0.0005, 0.5224], ["Si", 0.6658, 0.1665, 0.5227], ["Si", 0.8318, 0.5011, 0.5218], ["Si", 0.9997, 0.8351, 0.5227], ["Si", 0.9999, 0.332, 0.5213], ["C", 0.1667, 0.5, 0.5092], ["C", 0.3333, 0.8333, 0.5092], ["C", 0.1667, 1.0, 0.5092], ["C", 0.3333, 0.3333, 0.5092], ["C", 0.5, 0.6667, 0.5092], ["C", 0.5, 0.1667, 0.5092], ["C", 0.6667, 0.5, 0.5092], ["C", 0.8333, 0.8333, 0.5092], ["C", 0.6667, 1.0, 0.5092], ["C", 0.8333, 0.3333, 0.5092], ["C", 0.0, 0.6667, 0.5092], ["C", 0.0, 0.1667, 0.5092], ["Si", 0.1667, 0.5, 0.4694], ["Si", 0.3333, 0.8333, 0.4694], ["Si", 0.1667, 1.0, 0.4694], ["Si", 0.3333, 0.3333, 0.4694], ["Si", 0.5, 0.6667, 0.4694], ["Si", 0.5, 0.1667, 0.4694], ["Si", 0.6667, 0.5, 0.4694], ["Si", 0.8333, 0.8333, 0.4694], ["Si", 0.6667, 1.0, 0.4694], ["Si", 0.8333, 0.3333, 0.4694], ["Si", 0.0, 0.6667, 0.4694], ["Si", 0.0, 0.1667, 0.4694], ["C", 0.1667, 0.6667, 0.4562], ["C", 0.3333, 0.0, 0.4562], ["C", 0.1667, 0.1667, 0.4562], ["C", 0.3333, 0.5, 0.4562], ["C", 0.5, 0.8333, 0.4562], ["C", 0.5, 0.3333, 0.4562], ["C", 0.6667, 0.6667, 0.4562], ["C", 0.8333, 0.0, 0.4562], ["C", 0.6667, 0.1667, 0.4562], ["C", 0.8333, 0.5, 0.4562], ["C", 0.0, 0.8333, 0.4562], ["C", 0.0, 0.3333, 0.4562], ["Si", 0.1667, 0.6667, 0.4166], ["Si", 0.3333, 0.0, 0.4166], ["Si", 0.1667, 0.1667, 0.4166], ["Si", 0.3333, 0.5, 0.4166], ["Si", 0.5, 0.8333, 0.4166], ["Si", 0.5, 0.3333, 0.4166], ["Si", 0.6667, 0.6667, 0.4166], ["Si", 0.8333, 0.0, 0.4166], ["Si", 0.6667, 0.1667, 0.4166], ["Si", 0.8333, 0.5, 0.4166], ["Si", 0.0, 0.8333, 0.4166], ["Si", 0.0, 0.3333, 0.4166], ["C", 1.0, 0.5, 0.4035], ["C", 0.1667, 0.8333, 0.4035], ["C", 0.0, 0.0, 0.4035], ["C", 0.1667, 0.3333, 0.4035], ["C", 0.3333, 0.6667, 0.4035], ["C", 0.3333, 0.1667, 0.4035], ["C", 0.5, 0.5, 0.4035], ["C", 0.6667, 0.8333, 0.4035], ["C", 0.5, 1.0, 0.4035], ["C", 0.6667, 0.3333, 0.4035], ["C", 0.8333, 0.6667, 0.4035], ["C", 0.8333, 0.1667, 0.4035], ["Si", 1.0, 0.5, 0.3638], ["Si", 0.1667, 0.8333, 0.3638], ["Si", 0.0, 0.0, 0.3638], ["Si", 0.1667, 0.3333, 0.3638], ["Si", 0.3333, 0.6667, 0.3638], ["Si", 0.3333, 0.1667, 0.3638], ["Si", 0.5, 0.5, 0.3638], ["Si", 0.6667, 0.8333, 0.3638], ["Si", 0.5, 1.0, 0.3638], ["Si", 0.6667, 0.3333, 0.3638], ["Si", 0.8333, 0.6667, 0.3638], ["Si", 0.8333, 0.1667, 0.3638], ["C", 0.1667, 0.6667, 0.3505], ["C", 0.3333, 0.0, 0.3505], ["C", 0.1667, 0.1667, 0.3505], ["C", 0.3333, 0.5, 0.3505], ["C", 0.5, 0.8333, 0.3505], ["C", 0.5, 0.3333, 0.3505], ["C", 0.6667, 0.6667, 0.3505], ["C", 0.8333, 0.0, 0.3505], ["C", 0.6667, 0.1667, 0.3505], ["C", 0.8333, 0.5, 0.3505], ["C", 0.0, 0.8333, 0.3505], ["C", 0.0, 0.3333, 0.3505], ["H", 0.1667, 0.6667, 0.3281], ["H", 0.3333, 0.0, 0.3281], ["H", 0.1667, 0.1667, 0.3281], ["H", 0.3333, 0.5, 0.3281], ["H", 0.5, 0.8333, 0.3281], ["H", 0.5, 0.3333, 0.3281], ["H", 0.6667, 0.6667, 0.3281], ["H", 0.8333, 0.0, 0.3281], ["H", 0.6667, 0.1667, 0.3281], ["H", 0.8333, 0.5, 0.3281], ["H", 0.0, 0.8333, 0.3281], ["H", 0.0, 0.3333, 0.3281], ["Si", 0.9985, 0.4981, 0.9987], ["Si", 0.1619, 0.8293, 0.999], ["Si", 0.9998, 0.9993, 0.9978], ["Si", 0.1672, 0.3345, 0.9992], ["Si", 0.3345, 0.668, 0.9982], ["Si", 0.3343, 0.1685, 0.9994], ["Si", 0.4975, 0.4997, 0.0], ["Si", 0.6661, 0.8385, 0.9991], ["Si", 0.5009, 0.0022, 0.0022], ["Si", 0.6665, 0.3337, 0.0014], ["Si", 0.8306, 0.668, 0.9987], ["Si", 0.8353, 0.1644, 0.0015], ["C", 0.1647, 0.6648, 0.0122], ["C", 0.3301, 0.9985, 0.013], ["C", 0.1665, 0.1668, 0.0124], ["C", 0.332, 0.5007, 0.0132], ["C", 0.4996, 0.8344, 0.0136], ["C", 0.4996, 0.3335, 0.0137], ["C", 0.6656, 0.6692, 0.0125], ["C", 0.8344, 0.9984, 0.0137], ["C", 0.6691, 0.1683, 0.0143], ["C", 0.8347, 0.5031, 0.0127], ["C", 0.9981, 0.8323, 0.0126], ["C", 0.0003, 0.3344, 0.0133], ["Si", 0.1662, 0.6661, 0.0521], ["Si", 0.3319, 0.9993, 0.0526], ["Si", 0.1664, 0.1666, 0.0522], ["Si", 0.3329, 0.5002, 0.0525], ["Si", 0.4999, 0.8329, 0.0528], ["Si", 0.4999, 0.3333, 0.053], ["Si", 0.6667, 0.6676, 0.0523], ["Si", 0.8337, 0.9992, 0.0528], ["Si", 0.6672, 0.1673, 0.0534], ["Si", 0.8335, 0.5006, 0.0525], ["Si", 0.9995, 0.8331, 0.0522], ["Si", 0.0006, 0.334, 0.0527], ["C", 0.1667, 0.5, 0.0659], ["C", 0.3333, 0.8333, 0.0659], ["C", 0.1667, 1.0, 0.0659], ["C", 0.3333, 0.3333, 0.0659], ["C", 0.5, 0.6667, 0.0659], ["C", 0.5, 0.1667, 0.0659], ["C", 0.6667, 0.5, 0.0659], ["C", 0.8333, 0.8333, 0.0659], ["C", 0.6667, 1.0, 0.0659], ["C", 0.8333, 0.3333, 0.0659], ["C", 0.0, 0.6667, 0.0659], ["C", 0.0, 0.1667, 0.0659], ["Si", 0.1667, 0.5, 0.1057], ["Si", 0.3333, 0.8333, 0.1057], ["Si", 0.1667, 1.0, 0.1057], ["Si", 0.3333, 0.3333, 0.1057], ["Si", 0.5, 0.6667, 0.1057], ["Si", 0.5, 0.1667, 0.1057], ["Si", 0.6667, 0.5, 0.1057], ["Si", 0.8333, 0.8333, 0.1057], ["Si", 0.6667, 1.0, 0.1057], ["Si", 0.8333, 0.3333, 0.1057], ["Si", 0.0, 0.6667, 0.1057], ["Si", 0.0, 0.1667, 0.1057], ["C", 0.1667, 0.6667, 0.1189], ["C", 0.3333, 0.0, 0.1189], ["C", 0.1667, 0.1667, 0.1189], ["C", 0.3333, 0.5, 0.1189], ["C", 0.5, 0.8333, 0.1189], ["C", 0.5, 0.3333, 0.1189], ["C", 0.6667, 0.6667, 0.1189], ["C", 0.8333, 0.0, 0.1189], ["C", 0.6667, 0.1667, 0.1189], ["C", 0.8333, 0.5, 0.1189], ["C", 0.0, 0.8333, 0.1189], ["C", 0.0, 0.3333, 0.1189], ["Si", 0.1667, 0.6667, 0.1585], ["Si", 0.3333, 0.0, 0.1585], ["Si", 0.1667, 0.1667, 0.1585], ["Si", 0.3333, 0.5, 0.1585], ["Si", 0.5, 0.8333, 0.1585], ["Si", 0.5, 0.3333, 0.1585], ["Si", 0.6667, 0.6667, 0.1585], ["Si", 0.8333, 0.0, 0.1585], ["Si", 0.6667, 0.1667, 0.1585], ["Si", 0.8333, 0.5, 0.1585], ["Si", 0.0, 0.8333, 0.1585], ["Si", 0.0, 0.3333, 0.1585], ["C", 1.0, 0.5, 0.1716], ["C", 0.1667, 0.8333, 0.1716], ["C", 0.0, 0.0, 0.1716], ["C", 0.1667, 0.3333, 0.1716], ["C", 0.3333, 0.6667, 0.1716], ["C", 0.3333, 0.1667, 0.1716], ["C", 0.5, 0.5, 0.1716], ["C", 0.6667, 0.8333, 0.1716], ["C", 0.5, 1.0, 0.1716], ["C", 0.6667, 0.3333, 0.1716], ["C", 0.8333, 0.6667, 0.1716], ["C", 0.8333, 0.1667, 0.1716], ["Si", 1.0, 0.5, 0.2114], ["Si", 0.1667, 0.8333, 0.2114], ["Si", 0.0, 0.0, 0.2114], ["Si", 0.1667, 0.3333, 0.2114], ["Si", 0.3333, 0.6667, 0.2114], ["Si", 0.3333, 0.1667, 0.2114], ["Si", 0.5, 0.5, 0.2114], ["Si", 0.6667, 0.8333, 0.2114], ["Si", 0.5, 1.0, 0.2114], ["Si", 0.6667, 0.3333, 0.2114], ["Si", 0.8333, 0.6667, 0.2114], ["Si", 0.8333, 0.1667, 0.2114], ["C", 0.1667, 0.6667, 0.2246], ["C", 0.3333, 0.0, 0.2246], ["C", 0.1667, 0.1667, 0.2246], ["C", 0.3333, 0.5, 0.2246], ["C", 0.5, 0.8333, 0.2246], ["C", 0.5, 0.3333, 0.2246], ["C", 0.6667, 0.6667, 0.2246], ["C", 0.8333, 0.0, 0.2246], ["C", 0.6667, 0.1667, 0.2246], ["C", 0.8333, 0.5, 0.2246], ["C", 0.0, 0.8333, 0.2246], ["C", 0.0, 0.3333, 0.2246], ["H", 0.1667, 0.6667, 0.2471], ["H", 0.3333, 0.0, 0.2471], ["H", 0.1667, 0.1667, 0.2471], ["H", 0.3333, 0.5, 0.2471], ["H", 0.5, 0.8333, 0.2471], ["H", 0.5, 0.3333, 0.2471], ["H", 0.6667, 0.6667, 0.2471], ["H", 0.8333, 0.0, 0.2471], ["H", 0.6667, 0.1667, 0.2471], ["H", 0.8333, 0.5, 0.2471], ["H", 0.0, 0.8333, 0.2471], ["H", 0.0, 0.3333, 0.2471], ["Lu", 0.6796, 0.998, 0.639], ["O", 0.9477, 0.8287, 0.8014], ["O", 0.4898, 0.3591, 0.6636], ["Lu", 0.5398, 0.2077, 0.6437], ["O", 0.4276, 0.4337, 0.795], ["O", 0.6703, 0.8431, 0.6095], ["O", 0.1681, 0.8287, 0.6085], ["O", 0.1575, 0.8272, 0.9643], ["O", 0.8546, 0.0018, 0.6608], ["O", 0.2686, 0.7304, 0.792], ["Lu", 0.887, 0.3357, 0.6975], ["Lu", 0.0826, 0.2524, 0.7397], ["O", 0.1838, 0.2047, 0.8422], ["O", 0.1308, 0.0391, 0.7176], ["Lu", 0.3053, 0.2132, 0.8071], ["O", 0.7684, 0.2565, 0.9253], ["Ba", 0.5485, 0.9972, 0.7083], ["Ba", 0.0644, 0.929, 0.6446], ["O", 0.347, 0.1722, 0.6099], ["O", 0.8692, 0.9198, 0.7509], ["O", 0.8299, 0.5075, 0.806], ["O", 0.0477, 0.7484, 0.7423], ["Ba", 0.3262, 0.3339, 0.9255], ["O", 0.9153, 0.2683, 0.8389], ["Lu", 0.1538, 0.8488, 0.7008], ["Lu", 0.4507, 0.4505, 0.7508], ["O", 0.0654, 0.4426, 0.7332], ["O", 0.4469, 0.6276, 0.9082], ["O", 0.4119, 0.9137, 0.842], ["Lu", 0.6078, 0.667, 0.9374], ["O", 0.7922, 0.4457, 0.7158], ["O", 0.5116, 0.0201, 0.9683], ["Lu", 0.7361, 0.6475, 0.8056], ["O", 0.8355, 0.1515, 0.9678], ["O", 0.3462, 0.1727, 0.9654], ["Lu", 0.1924, 0.6545, 0.7514], ["O", 0.6016, 0.7688, 0.8029], ["O", 0.0336, 0.392, 0.6645], ["Lu", 0.7536, 0.3303, 0.8325], ["O", 0.2982, 0.7892, 0.718], ["Ba", 0.2332, 0.6607, 0.9193], ["O", 0.1444, 0.7192, 0.6651], ["Lu", 0.3313, 0.2152, 0.6982], ["O", 0.1091, 0.3666, 0.9024], ["Lu", 0.78, 0.4578, 0.9394], ["Lu", 0.751, 0.5926, 0.8836], ["Ba", 0.5413, 0.778, 0.8658], ["O", 0.8833, 0.1566, 0.7168], ["O", 0.7278, 0.697, 0.8479], ["Lu", 0.9816, 0.8414, 0.9317], ["O", 0.9307, 0.6238, 0.9105], ["O", 0.193, 0.9879, 0.9108], ["Ba", 0.9697, 0.5309, 0.6299], ["O", 0.9846, 0.4849, 0.9639], ["O", 0.8238, 0.6614, 0.9642], ["Lu", 0.3387, 0.3358, 0.6319], ["O", 0.0054, 0.042, 0.6081], ["O", 0.6621, 0.8519, 0.9648], ["O", 0.838, 0.182, 0.6099], ["O", 0.4987, 0.8339, 0.6608], ["Lu", 0.0741, 0.946, 0.7652], ["Ba", 0.2915, 0.5783, 0.6891], ["Lu", 0.872, 0.9535, 0.7052], ["O", 0.7006, 0.1894, 0.6663], ["Lu", 0.3306, 0.9971, 0.9426], ["O", 0.5458, 0.2, 0.812], ["O", 0.1827, 0.2099, 0.662], ["O", 0.3463, 0.0319, 0.6724], ["O", 0.2599, 0.0019, 0.7926], ["Ba", 0.6677, 0.6731, 0.6502], ["O", 0.7876, 0.7947, 0.9091], ["Ba", 0.9018, 0.0304, 0.8195], ["O", 0.1661, 0.3457, 0.609], ["Ba", 0.6837, 0.294, 0.7622], ["O", 0.4694, 0.2696, 0.7352], ["O", 0.309, 0.6667, 0.6105], ["Lu", 0.0063, 0.2088, 0.6413], ["O", 0.3403, 0.6754, 0.9649], ["Lu", 0.3273, 0.8328, 0.6386], ["O", 0.5921, 0.9989, 0.7649], ["O", 0.1584, 0.3334, 0.9653], ["Ba", 0.4353, 0.1116, 0.8731], ["Lu", 0.9834, 0.3129, 0.9397], ["O", 0.617, 0.4785, 0.9182], ["O", 0.3904, 0.62, 0.756], ["Lu", 0.6554, 0.0307, 0.9386], ["Lu", 0.6349, 0.8189, 0.7571], ["O", 0.5051, 0.0151, 0.6118], ["O", 0.9978, 0.9897, 0.9642], ["O", 0.6705, 0.6087, 0.7581], ["Lu", 0.1215, 0.3539, 0.8581], ["O", 0.6762, 0.3455, 0.6106], ["O", 0.8451, 0.6803, 0.6113], ["O", 0.6487, 0.8099, 0.7116], ["O", 0.6808, 0.382, 0.8666], ["Lu", 0.8305, 0.6454, 0.7275], ["Lu", 0.4401, 0.9713, 0.7995], ["O", 0.909, 0.7742, 0.6906], ["O", 0.2816, 0.3656, 0.7185], ["O", 0.493, 0.4937, 0.9666], ["O", 0.4699, 0.9649, 0.9124], ["Lu", 0.3802, 0.6102, 0.8029], ["Ba", 0.1063, 0.7373, 0.8287], ["O", 0.2712, 0.5562, 0.8424], ["O", 0.5008, 0.5152, 0.6093], ["O", 0.129, 0.1737, 0.778]]}, "structure_after_r2scan": {"lattice_angstrom": [[9.228, 5.328, 0.0], [-9.228, 5.328, 0.0], [0.0, 0.0, 47.648]], "sites_fractional": [["Si", 0.0011, 0.5014, 0.5649], ["Si", 0.1659, 0.8354, 0.5747], ["Si", 0.0008, 0.0079, 0.5751], ["Si", 0.1697, 0.3364, 0.575], ["Si", 0.3313, 0.6646, 0.5766], ["Si", 0.3362, 0.1664, 0.575], ["Si", 0.5023, 0.5042, 0.5753], ["Si", 0.6674, 0.8335, 0.5756], ["Si", 0.4999, 0.0006, 0.5764], ["Si", 0.6657, 0.3332, 0.5766], ["Si", 0.8363, 0.6735, 0.5773], ["Si", 0.8303, 0.1653, 0.5759], ["C", 0.1679, 0.6689, 0.561], ["C", 0.3347, 0.0, 0.5621], ["C", 0.1707, 0.1706, 0.5617], ["C", 0.3341, 0.5022, 0.562], ["C", 0.4984, 0.8332, 0.5631], ["C", 0.502, 0.3356, 0.5623], ["C", 0.6694, 0.6683, 0.5622], ["C", 0.8322, 0.002, 0.5616], ["C", 0.6657, 0.1674, 0.5627], ["C", 0.833, 0.5022, 0.5627], ["C", 0.0006, 0.8378, 0.5625], ["C", 0.9996, 0.3322, 0.5619], ["Si", 0.1681, 0.6681, 0.5212], ["Si", 0.3337, 0.0004, 0.5225], ["Si", 0.1682, 0.1675, 0.5225], ["Si", 0.3342, 0.5005, 0.5226], ["Si", 0.4998, 0.8332, 0.5231], ["Si", 0.5, 0.3333, 0.5228], ["Si", 0.6675, 0.6675, 0.5228], ["Si", 0.8323, 0.9998, 0.5225], ["Si", 0.6654, 0.1656, 0.5229], ["Si", 0.8318, 0.5005, 0.5218], ["Si", 0.9995, 0.8346, 0.5228], ["Si", 0.9998, 0.3317, 0.5214], ["C", 0.1667, 0.5, 0.5092], ["C", 0.3333, 0.8333, 0.5092], ["C", 0.1667, 1.0, 0.5092], ["C", 0.3333, 0.3333, 0.5092], ["C", 0.5, 0.6667, 0.5092], ["C", 0.5, 0.1667, 0.5092], ["C", 0.6667, 0.5, 0.5092], ["C", 0.8333, 0.8333, 0.5092], ["C", 0.6667, 1.0, 0.5092], ["C", 0.8333, 0.3333, 0.5092], ["C", 0.0, 0.6667, 0.5092], ["C", 0.0, 0.1667, 0.5092], ["Si", 0.1667, 0.5, 0.4694], ["Si", 0.3333, 0.8333, 0.4694], ["Si", 0.1667, 1.0, 0.4694], ["Si", 0.3333, 0.3333, 0.4694], ["Si", 0.5, 0.6667, 0.4694], ["Si", 0.5, 0.1667, 0.4694], ["Si", 0.6667, 0.5, 0.4694], ["Si", 0.8333, 0.8333, 0.4694], ["Si", 0.6667, 1.0, 0.4694], ["Si", 0.8333, 0.3333, 0.4694], ["Si", 0.0, 0.6667, 0.4694], ["Si", 0.0, 0.1667, 0.4694], ["C", 0.1667, 0.6667, 0.4562], ["C", 0.3333, 0.0, 0.4562], ["C", 0.1667, 0.1667, 0.4562], ["C", 0.3333, 0.5, 0.4562], ["C", 0.5, 0.8333, 0.4562], ["C", 0.5, 0.3333, 0.4562], ["C", 0.6667, 0.6667, 0.4562], ["C", 0.8333, 0.0, 0.4562], ["C", 0.6667, 0.1667, 0.4562], ["C", 0.8333, 0.5, 0.4562], ["C", 0.0, 0.8333, 0.4562], ["C", 0.0, 0.3333, 0.4562], ["Si", 0.1667, 0.6667, 0.4166], ["Si", 0.3333, 0.0, 0.4166], ["Si", 0.1667, 0.1667, 0.4166], ["Si", 0.3333, 0.5, 0.4166], ["Si", 0.5, 0.8333, 0.4166], ["Si", 0.5, 0.3333, 0.4166], ["Si", 0.6667, 0.6667, 0.4166], ["Si", 0.8333, 0.0, 0.4166], ["Si", 0.6667, 0.1667, 0.4166], ["Si", 0.8333, 0.5, 0.4166], ["Si", 0.0, 0.8333, 0.4166], ["Si", 0.0, 0.3333, 0.4166], ["C", 1.0, 0.5, 0.4035], ["C", 0.1667, 0.8333, 0.4035], ["C", 0.0, 0.0, 0.4035], ["C", 0.1667, 0.3333, 0.4035], ["C", 0.3333, 0.6667, 0.4035], ["C", 0.3333, 0.1667, 0.4035], ["C", 0.5, 0.5, 0.4035], ["C", 0.6667, 0.8333, 0.4035], ["C", 0.5, 1.0, 0.4035], ["C", 0.6667, 0.3333, 0.4035], ["C", 0.8333, 0.6667, 0.4035], ["C", 0.8333, 0.1667, 0.4035], ["Si", 1.0, 0.5, 0.3638], ["Si", 0.1667, 0.8333, 0.3638], ["Si", 0.0, 0.0, 0.3638], ["Si", 0.1667, 0.3333, 0.3638], ["Si", 0.3333, 0.6667, 0.3638], ["Si", 0.3333, 0.1667, 0.3638], ["Si", 0.5, 0.5, 0.3638], ["Si", 0.6667, 0.8333, 0.3638], ["Si", 0.5, 1.0, 0.3638], ["Si", 0.6667, 0.3333, 0.3638], ["Si", 0.8333, 0.6667, 0.3638], ["Si", 0.8333, 0.1667, 0.3638], ["C", 0.1667, 0.6667, 0.3505], ["C", 0.3333, 0.0, 0.3505], ["C", 0.1667, 0.1667, 0.3505], ["C", 0.3333, 0.5, 0.3505], ["C", 0.5, 0.8333, 0.3505], ["C", 0.5, 0.3333, 0.3505], ["C", 0.6667, 0.6667, 0.3505], ["C", 0.8333, 0.0, 0.3505], ["C", 0.6667, 0.1667, 0.3505], ["C", 0.8333, 0.5, 0.3505], ["C", 0.0, 0.8333, 0.3505], ["C", 0.0, 0.3333, 0.3505], ["H", 0.1667, 0.6667, 0.3281], ["H", 0.3333, 0.0, 0.3281], ["H", 0.1667, 0.1667, 0.3281], ["H", 0.3333, 0.5, 0.3281], ["H", 0.5, 0.8333, 0.3281], ["H", 0.5, 0.3333, 0.3281], ["H", 0.6667, 0.6667, 0.3281], ["H", 0.8333, 0.0, 0.3281], ["H", 0.6667, 0.1667, 0.3281], ["H", 0.8333, 0.5, 0.3281], ["H", 0.0, 0.8333, 0.3281], ["H", 0.0, 0.3333, 0.3281], ["Si", 0.9999, 0.4948, 0.9987], ["Si", 0.1605, 0.826, 0.9991], ["Si", 0.9991, 0.997, 0.9979], ["Si", 0.1679, 0.3327, 0.9992], ["Si", 0.3339, 0.6667, 0.9985], ["Si", 0.3323, 0.1644, 0.9995], ["Si", 0.4972, 0.4995, 1.0], ["Si", 0.6653, 0.8361, 0.9991], ["Si", 0.499, 0.9986, 0.0021], ["Si", 0.6644, 0.3303, 0.0083], ["Si", 0.8298, 0.6668, 0.9986], ["Si", 0.8364, 0.1612, 0.0016], ["C", 0.1636, 0.6623, 0.0123], ["C", 0.3294, 0.996, 0.0129], ["C", 0.1663, 0.1648, 0.0123], ["C", 0.3322, 0.4994, 0.0132], ["C", 0.4994, 0.833, 0.0136], ["C", 0.4979, 0.3315, 0.0137], ["C", 0.6654, 0.6672, 0.0124], ["C", 0.8339, 0.9959, 0.0137], ["C", 0.6685, 0.1653, 0.0143], ["C", 0.8334, 0.4996, 0.0121], ["C", 0.9972, 0.8298, 0.0125], ["C", 0.0002, 0.3317, 0.0132], ["Si", 0.1663, 0.6655, 0.0521], ["Si", 0.3312, 0.9982, 0.0526], ["Si", 0.166, 0.1658, 0.0521], ["Si", 0.3329, 0.5003, 0.0524], ["Si", 0.4995, 0.8324, 0.0527], ["Si", 0.4986, 0.3329, 0.0537], ["Si", 0.6667, 0.668, 0.0522], ["Si", 0.834, 0.9987, 0.0527], ["Si", 0.6672, 0.1659, 0.0541], ["Si", 0.8342, 0.5009, 0.0533], ["Si", 0.9992, 0.8331, 0.0521], ["Si", 0.0011, 0.3335, 0.0526], ["C", 0.1667, 0.5, 0.0659], ["C", 0.3333, 0.8333, 0.0659], ["C", 0.1667, 1.0, 0.0659], ["C", 0.3333, 0.3333, 0.0659], ["C", 0.5, 0.6667, 0.0659], ["C", 0.5, 0.1667, 0.0659], ["C", 0.6667, 0.5, 0.0659], ["C", 0.8333, 0.8333, 0.0659], ["C", 0.6667, 1.0, 0.0659], ["C", 0.8333, 0.3333, 0.0659], ["C", 0.0, 0.6667, 0.0659], ["C", 0.0, 0.1667, 0.0659], ["Si", 0.1667, 0.5, 0.1057], ["Si", 0.3333, 0.8333, 0.1057], ["Si", 0.1667, 1.0, 0.1057], ["Si", 0.3333, 0.3333, 0.1057], ["Si", 0.5, 0.6667, 0.1057], ["Si", 0.5, 0.1667, 0.1057], ["Si", 0.6667, 0.5, 0.1057], ["Si", 0.8333, 0.8333, 0.1057], ["Si", 0.6667, 1.0, 0.1057], ["Si", 0.8333, 0.3333, 0.1057], ["Si", 0.0, 0.6667, 0.1057], ["Si", 0.0, 0.1667, 0.1057], ["C", 0.1667, 0.6667, 0.1189], ["C", 0.3333, 0.0, 0.1189], ["C", 0.1667, 0.1667, 0.1189], ["C", 0.3333, 0.5, 0.1189], ["C", 0.5, 0.8333, 0.1189], ["C", 0.5, 0.3333, 0.1189], ["C", 0.6667, 0.6667, 0.1189], ["C", 0.8333, 0.0, 0.1189], ["C", 0.6667, 0.1667, 0.1189], ["C", 0.8333, 0.5, 0.1189], ["C", 0.0, 0.8333, 0.1189], ["C", 0.0, 0.3333, 0.1189], ["Si", 0.1667, 0.6667, 0.1585], ["Si", 0.3333, 0.0, 0.1585], ["Si", 0.1667, 0.1667, 0.1585], ["Si", 0.3333, 0.5, 0.1585], ["Si", 0.5, 0.8333, 0.1585], ["Si", 0.5, 0.3333, 0.1585], ["Si", 0.6667, 0.6667, 0.1585], ["Si", 0.8333, 0.0, 0.1585], ["Si", 0.6667, 0.1667, 0.1585], ["Si", 0.8333, 0.5, 0.1585], ["Si", 0.0, 0.8333, 0.1585], ["Si", 0.0, 0.3333, 0.1585], ["C", 1.0, 0.5, 0.1716], ["C", 0.1667, 0.8333, 0.1716], ["C", 0.0, 0.0, 0.1716], ["C", 0.1667, 0.3333, 0.1716], ["C", 0.3333, 0.6667, 0.1716], ["C", 0.3333, 0.1667, 0.1716], ["C", 0.5, 0.5, 0.1716], ["C", 0.6667, 0.8333, 0.1716], ["C", 0.5, 1.0, 0.1716], ["C", 0.6667, 0.3333, 0.1716], ["C", 0.8333, 0.6667, 0.1716], ["C", 0.8333, 0.1667, 0.1716], ["Si", 1.0, 0.5, 0.2114], ["Si", 0.1667, 0.8333, 0.2114], ["Si", 0.0, 0.0, 0.2114], ["Si", 0.1667, 0.3333, 0.2114], ["Si", 0.3333, 0.6667, 0.2114], ["Si", 0.3333, 0.1667, 0.2114], ["Si", 0.5, 0.5, 0.2114], ["Si", 0.6667, 0.8333, 0.2114], ["Si", 0.5, 1.0, 0.2114], ["Si", 0.6667, 0.3333, 0.2114], ["Si", 0.8333, 0.6667, 0.2114], ["Si", 0.8333, 0.1667, 0.2114], ["C", 0.1667, 0.6667, 0.2246], ["C", 0.3333, 0.0, 0.2246], ["C", 0.1667, 0.1667, 0.2246], ["C", 0.3333, 0.5, 0.2246], ["C", 0.5, 0.8333, 0.2246], ["C", 0.5, 0.3333, 0.2246], ["C", 0.6667, 0.6667, 0.2246], ["C", 0.8333, 0.0, 0.2246], ["C", 0.6667, 0.1667, 0.2246], ["C", 0.8333, 0.5, 0.2246], ["C", 0.0, 0.8333, 0.2246], ["C", 0.0, 0.3333, 0.2246], ["H", 0.1667, 0.6667, 0.2471], ["H", 0.3333, 0.0, 0.2471], ["H", 0.1667, 0.1667, 0.2471], ["H", 0.3333, 0.5, 0.2471], ["H", 0.5, 0.8333, 0.2471], ["H", 0.5, 0.3333, 0.2471], ["H", 0.6667, 0.6667, 0.2471], ["H", 0.8333, 0.0, 0.2471], ["H", 0.6667, 0.1667, 0.2471], ["H", 0.8333, 0.5, 0.2471], ["H", 0.0, 0.8333, 0.2471], ["H", 0.0, 0.3333, 0.2471], ["Lu", 0.6747, 0.9845, 0.6387], ["O", 0.9256, 0.7853, 0.7985], ["O", 0.4858, 0.3418, 0.6636], ["Lu", 0.5353, 0.1923, 0.6428], ["O", 0.4359, 0.4072, 0.7962], ["O", 0.6694, 0.8333, 0.6093], ["O", 0.1687, 0.8233, 0.6083], ["O", 0.1545, 0.8226, 0.9644], ["O", 0.8475, 0.9829, 0.6608], ["O", 0.2537, 0.6924, 0.7918], ["Lu", 0.8809, 0.3082, 0.6975], ["Lu", 0.078, 0.2192, 0.7378], ["O", 0.1749, 0.1686, 0.8424], ["O", 0.1177, 0.0141, 0.7165], ["Lu", 0.3004, 0.1818, 0.8072], ["O", 0.7675, 0.2522, 0.9256], ["Ba", 0.5392, 0.9729, 0.7076], ["Ba", 0.0549, 0.9089, 0.6442], ["O", 0.3467, 0.1648, 0.6096], ["O", 0.8595, 0.8996, 0.751], ["O", 0.8096, 0.4642, 0.8045], ["O", 0.0419, 0.722, 0.7421], ["Ba", 0.3276, 0.3273, 0.9254], ["O", 0.898, 0.2294, 0.8394], ["Lu", 0.1444, 0.822, 0.7003], ["Lu", 0.44, 0.4135, 0.751], ["O", 0.0596, 0.4112, 0.7322], ["O", 0.4442, 0.6161, 0.9089], ["O", 0.3909, 0.8756, 0.8429], ["Lu", 0.6105, 0.6618, 0.9371], ["O", 0.786, 0.4149, 0.7174], ["O", 0.5147, 0.0218, 0.9683], ["Lu", 0.712, 0.6031, 0.8049], ["O", 0.8321, 0.1459, 0.968], ["O", 0.3488, 0.17, 0.9656], ["Lu", 0.1853, 0.6219, 0.7503], ["O", 0.5851, 0.7324, 0.803], ["O", 0.0297, 0.3739, 0.6647], ["Lu", 0.7361, 0.2946, 0.8328], ["O", 0.2892, 0.7603, 0.717], ["Ba", 0.2323, 0.651, 0.9196], ["O", 0.1364, 0.6995, 0.6643], ["Lu", 0.3251, 0.1892, 0.6968], ["O", 0.1035, 0.3439, 0.9021], ["Lu", 0.7923, 0.4609, 0.9373], ["Lu", 0.7551, 0.5871, 0.8825], ["Ba", 0.5215, 0.746, 0.8642], ["O", 0.8703, 0.1269, 0.7165], ["O", 0.7386, 0.6932, 0.8464], ["Lu", 0.9824, 0.839, 0.932], ["O", 0.9369, 0.621, 0.9094], ["O", 0.1905, 0.9823, 0.9114], ["Ba", 0.9599, 0.5101, 0.6302], ["O", 0.9823, 0.4785, 0.964], ["O", 0.8243, 0.6552, 0.964], ["Lu", 0.3367, 0.3257, 0.6317], ["O", 0.005, 0.033, 0.6083], ["O", 0.6611, 0.8462, 0.9648], ["O", 0.835, 0.1724, 0.6101], ["O", 0.495, 0.8185, 0.6603], ["Lu", 0.0623, 0.9172, 0.7646], ["Ba", 0.2892, 0.5541, 0.6884], ["Lu", 0.8588, 0.9236, 0.705], ["O", 0.6944, 0.1718, 0.6659], ["Lu", 0.3297, 0.9911, 0.9431], ["O", 0.5238, 0.1621, 0.8134], ["O", 0.179, 0.1918, 0.6615], ["O", 0.3407, 0.0097, 0.6712], ["O", 0.2383, 0.962, 0.7943], ["Ba", 0.6625, 0.6593, 0.6498], ["O", 0.7899, 0.7902, 0.9089], ["Ba", 0.8865, 0.9729, 0.8244], ["O", 0.1635, 0.3376, 0.6093], ["Ba", 0.6739, 0.2549, 0.762], ["O", 0.4584, 0.2331, 0.7347], ["O", 0.3062, 0.6574, 0.61], ["Lu", 0.0032, 0.1915, 0.641], ["O", 0.3397, 0.6762, 0.9652], ["Lu", 0.3221, 0.8195, 0.6386], ["O", 0.5699, 0.9603, 0.7652], ["O", 0.1604, 0.3327, 0.9653], ["Ba", 0.4091, 0.0771, 0.872], ["Lu", 0.9829, 0.3031, 0.9398], ["O", 0.6233, 0.4765, 0.9178], ["O", 0.3759, 0.5818, 0.7557], ["Lu", 0.6532, 0.0225, 0.9382], ["Lu", 0.6237, 0.7885, 0.757], ["O", 0.5019, 0.0054, 0.6117], ["O", 0.9968, 0.9867, 0.9641], ["O", 0.6591, 0.5793, 0.7573], ["Lu", 0.1073, 0.3167, 0.8579], ["O", 0.6742, 0.338, 0.6107], ["O", 0.845, 0.6716, 0.6112], ["O", 0.6354, 0.7802, 0.7116], ["O", 0.6815, 0.3778, 0.8651], ["Lu", 0.8229, 0.615, 0.7276], ["Lu", 0.4199, 0.9317, 0.8], ["O", 0.8987, 0.7442, 0.6906], ["O", 0.2786, 0.3405, 0.7171], ["O", 0.4957, 0.4893, 0.9666], ["O", 0.4631, 0.9513, 0.9129], ["Lu", 0.3663, 0.5718, 0.8022], ["Ba", 0.0795, 0.6946, 0.8256], ["O", 0.2604, 0.517, 0.8419], ["O", 0.4976, 0.506, 0.6093], ["O", 0.1421, 0.1564, 0.7757]]}, "definitions": "The barrier for holes is the channel's valence edge less the insulator's, and that for electrons is the insulator's conduction edge less the channel's. By our own rule, the glass's valence edge passes over one filled level for every 20 anions, which in oxides usually puts it 0.2 to 0.7 eV under the highest, and with nitrogen can put it further. Its conduction edge passes over up to as many empty levels that are spread over fewer than ten atoms.", "run_times": ["r²SCAN and HSE06 on the channel's crystal (8 atoms): 8 s on 16 vCPUs (Intel Xeon).", "melt, quench and vibrations of the glass with PET-MAD, 6 runs (94 atoms): 1,354 to 1,436 s each on 4 vCPUs (AMD EPYC).", "r²SCAN relaxation of the glass in the DFT code, 6 runs (94 atoms): 343 to 1,235 s each on 16 vCPUs (AMD EPYC, Intel Xeon).", "levels of the glass in the DFT code, once with HSE06 and twice with dielectric-dependent PBE0, 6 runs (94 atoms): 731 to 1,010 s each on 16 vCPUs (Intel Xeon).", "melt and quench of the insulator on the channel with PET-MAD, 10 runs (274 atoms): 994 to 2,173 s each on 16 vCPUs (AMD EPYC).", "r²SCAN relaxation of the stack in the DFT code, 10 runs (370 atoms): 342 to 530 s each on 16 vCPUs (AMD EPYC, Intel Xeon)."]}